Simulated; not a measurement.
{"formula": "BaLa2PtTe5", "space_group": "P4/mbm", "property": "effective masses", "method": {"name": "r²SCAN+rVV10 without spin–orbit coupling or phonons, as the bare bands' conductivity masses, averaged over each edge's carriers at 300 K", "program": "The DFT code and BoltzTraP2 26.3.1", "known_error": "In our tests against HSE06 with spin–orbit coupling, r²SCAN's mean masses were 8% off for the electrons of 12 semiconductors and 13% off for the holes of nine, which were mostly too light."}, "notes": ["A carrier's mass is the harmonic mean over directions.", "The distance to the next band is the least at one k-point, among the states within 0.1 eV of the edge.", "The remaining notes are on the crystal's structure and ground state.", "Without spin–orbit coupling, a narrow gap in r²SCAN+rVV10 of a compound of Sb, Te, Hg or Tl can be too wide as well as too narrow."], "caution": "Some of these results are doubtful; see the notes after them.", "values": {"electron_mass_mₑ": 0.44, "electron_masses_by_direction_mₑ": {"in the ab plane": 0.4, "along c": 0.54}, "electron_density_of_states_mass_mₑ": 0.42, "effective_density_of_conduction_states_at_300_K_per_cm3": 6.7e+18, "conduction_bottom_at": "Γ", "distance_to_the_next_conduction_band_eV": 0.54, "hole_mass_mₑ": 1.4, "hole_masses_by_direction_mₑ": {"in the ab plane": 0.99, "along c": 6.0}, "hole_density_of_states_mass_mₑ": 2.4, "effective_density_of_valence_states_at_300_K_per_cm3": 9.5e+19, "valence_top_at": "Z", "distance_to_the_next_valence_band_eV": 0.28}, "structure": {"cell": {"a": 8.7, "c": 7.898}, "sites": [["Ba", "2a", 0, 0, 0], ["La", "4h", 0.157, 0.657, 0.5], ["Pt", "2d", 0, 0.5, 0], ["Te", "2b", 0, 0, 0.5], ["Te", "8k", 0.3537, 0.8537, 0.2351]], "relaxed_in": "r²SCAN+rVV10", "starting_structure": "a calculated one from the Open Quantum Materials Database"}, "ground_state": {"method": "r²SCAN+rVV10", "program": "dft", "energy_above_hull_meV_per_atom": 110, "magnetic_order": "none"}, "notes_on_the_results": {"notes": ["HSE06 puts the valence top at Γ, so the holes' masses may differ from these."]}, "run_times": {"this_property": ["r²SCAN+rVV10 single point with band energies, 6 runs (18 atoms, 36 k-points): from 9 s (bands at 18 k-points) to 1.9 min (bands at 246 k-points) on 16 vCPUs, summing to 6.1 min.", "r²SCAN+rVV10 single point with band energies (18 atoms, 36 k-points, bands at 1 k-point): 13 s on 4 vCPUs (AMD EPYC).", "BoltzTraP2, band interpolation and Boltzmann transport (18 atoms, 5 bands, 380 irreducible k-points): 5 s on 4 vCPUs (AMD EPYC).", "Together these used 98 vCPU-minutes."]}}